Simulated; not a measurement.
{"material": "Ag(001) on Ga₂O₃(01−12) (corundum structure)", "family": "metal films on oxides and halides", "design": {"metal": "Ag(001)", "substrate": "alpha-Ga2O3(01-12)"}, "interface": "Ag(001) on Ga₂O₃(01−12) (corundum structure)", "metal_structure": "fcc", "model": "A clean film on a clean face, at 0 K. It is strained to a common cell with at least six of its atoms to a layer, and never to a smaller one or a multiple of that, even where the two lattices match, so it usually meets the face at many different sites. The work of adhesion is the work to part them, or twice the metal's surface energy if that is less. The contact angle follows from it by the Young–Dupré equation.", "method": "r²SCAN+rVV10 with PAW at 450 eV, in the DFT code. The learned potential PET-MAD searched for the face's reconstruction and the film's placing, and DFT relaxed the lowest that it found, with the ceramic's lower half held and the film's outer layers rigid. There is no dipole correction. Each material's crystal and surface energy, and an insulator's band edges, were calculated once beforehand, and aren't among this design's timed runs.", "check_against_measurements": {"summary": "The work of adhesion was compared with published wetting, mostly read at second hand (Harding 1970, Ogino 1973, Li 1992, Gladkikh 2015, and others). Nearly all is of liquid drops, whose works were divided by 0.78, the median ratio of the liquids' measured tensions to the calculated surface energies. On 46 pairs, changes were 0.73 J/m² off, against 0.84 for predicting none, but changes of substrate alone were no better than predicting none, and Fe, Co and Ni on silica came out about 1 J/m² too low. So the least change is supported only for a change of metal. A single contact angle, fitted to all pairs, does better, at 0.60. Pairs that reacted in the laboratory were left out, though some are allowed here, such as Ti on MgO. The angle was not scored, and the height and the barrier are unchecked. Three pairs that were found later, on Y₂O₃ and BaTiO₃, were missed by 0.4 to 0.6 J/m², and leave those figures nearly as they are. Only 16 of the listed crystals were compared, so the rest are unchecked, as are films of Sb, Bi and compounds.", "properties": {"work of adhesion": {"bar": "missed, with an error in a change of 0.73 J/m² where at most 0.45 was allowed, and 73% of signs right where 80% were needed", "least_change_taken_as_resolved": "0.8 J/m²"}}, "failed": {"a work of adhesion's change between two substrates": "an error in a change of 0.68 J/m², against a bar of 0.45 and 0.60 for predicting no change"}}, "work_of_adhesion_J_per_m2": 1.03, "work_to_part_J_per_m2": 1.03, "work_to_part_before_sides_relax_J_per_m2": 1.19, "work_to_part_by_PET_MAD_J_per_m2": 0.67, "given_back_as_sides_relax_J_per_m2": {"film": 0.02, "ceramic": 0.13}, "contact_angle_degrees": 102, "metal_surface_energy_J_per_m2": 1.29, "ceramic_surface_energy_mean_of_both_faces_J_per_m2": 1.77, "first_layer_above_highest_ceramic_atom_angstrom": 2.15, "first_layer_to_nearest_ceramic_atom": {"Ag–O": {"least_angstrom": 2.34, "mean_angstrom": 2.68, "film_atoms": 13, "film_atoms_near_the_least": 8, "near_means_within_angstrom": 0.35}, "Ag–Ga": {"least_angstrom": 2.69, "mean_angstrom": 2.96, "film_atoms": 13, "film_atoms_near_the_least": 8, "near_means_within_angstrom": 0.35}}, "in_the_top_angstrom_of_a_cell_of_the_bare_face": "4 O and 2 Ga", "area_angstrom2": 105.7, "film_principal_strains": [0.0223, -0.0425], "angle_as_laid_between_film_shortest_in_plane_bond_and_face_shortest_repeat_degrees": 35.4, "k_mesh": [3, 3, 1], "electron_barrier_with_HSE06_edges_eV": 1.15, "ceramic_HSE06_gap_on_its_mesh_eV": 4.76, "barrier_range_over_the_middle_atoms_eV": 0.13, "barrier_definition": "The bulk's HSE06 conduction edge, lined up on the electrostatic potential at the slab's middle atoms, less the slab's r²SCAN+rVV10 Fermi level. The range is the span of those atoms' line-ups. That span is between single sites of a thin, relaxed slab, and isn't the mean's error. In 173 test designs the innermost atoms alone moved the mean by at most about 0.25 eV.", "bulk_HSE06_and_r2SCAN_edges_seconds_on_16_CPUs": 32, "structure_relaxed_by_PET_MAD": {"cell_angstrom": [[9.949, 0.0, 0.0], [0.0, 10.622, 0.0], [0.0, 0.0, 28.91]], "elements": ["O", "O", "O", "O", "O", "O", "O", "O", "Ga", "Ga", "Ga", "Ga", "Ga", "Ga", "Ga", "Ga", "O", "O", "O", "O", "O", "O", "O", "O", "Ga", "Ga", "Ga", "Ga", "Ga", "Ga", "Ga", "Ga", "O", "O", "O", "O", "O", "O", "O", "O", "O", "O", "O", "O", "O", "O", "O", "O", "Ga", "Ga", "Ga", "Ga", "Ga", "Ga", "Ga", "Ga", "O", "O", "O", "O", "O", "O", "O", "O", "Ga", "Ga", "Ga", "Ga", "Ga", "Ga", "Ga", "Ga", "O", "O", "O", "O", "O", "O", "O", "O", "O", "O", "O", "O", "O", "O", "O", "O", "Ga", "Ga", "Ga", "Ga", "Ga", "Ga", "Ga", "Ga", "O", "O", "O", "O", "O", "O", "O", "O", "Ga", "Ga", "Ga", "Ga", "Ga", "Ga", "Ga", "Ga", "O", "O", "O", "O", "O", "O", "O", "O", "Ag", "Ag", "Ag", "Ag", "Ag", "Ag", "Ag", "Ag", "Ag", "Ag", "Ag", "Ag", "Ag", "Ag", "Ag", "Ag", "Ag", "Ag", "Ag", "Ag", "Ag", "Ag", "Ag", "Ag", "Ag", "Ag", "Ag", "Ag", "Ag", "Ag", "Ag", "Ag", "Ag", "Ag", "Ag", "Ag", "Ag", "Ag", "Ag", "Ag", "Ag", "Ag", "Ag", "Ag", "Ag", "Ag", "Ag", "Ag", "Ag", "Ag", "Ag", "Ag"], "positions_angstrom": [[1.745, 4.218, 5.5], [1.745, 9.529, 5.5], [6.72, 4.218, 5.5], [6.72, 9.529, 5.5], [0.738, 1.563, 5.5], [0.738, 6.874, 5.5], [5.713, 1.563, 5.5], [5.713, 6.874, 5.5], [2.321, 0.678, 5.912], [2.321, 5.989, 5.912], [7.296, 0.678, 5.912], [7.296, 5.989, 5.912], [0.163, 3.334, 5.912], [0.163, 8.645, 5.912], [5.137, 3.334, 5.912], [5.137, 8.645, 5.912], [4.01, 4.802, 6.48], [4.01, 10.113, 6.48], [8.984, 4.802, 6.48], [8.984, 10.113, 6.48], [3.449, 2.147, 6.481], [3.449, 7.458, 6.481], [8.423, 2.147, 6.481], [8.423, 7.458, 6.481], [2.523, 3.638, 7.292], [2.523, 8.949, 7.292], [7.498, 3.638, 7.292], [7.498, 8.949, 7.292], [9.91, 0.983, 7.292], [9.91, 6.294, 7.292], [4.936, 0.983, 7.292], [4.936, 6.294, 7.292], [1.711, 0.244, 7.727], [1.711, 5.555, 7.727], [6.685, 0.244, 7.727], [6.685, 5.555, 7.727], [0.774, 2.899, 7.727], [0.774, 8.21, 7.727], [5.748, 2.899, 7.727], [5.748, 8.21, 7.727], [4.207, 1.14, 9.079], [4.207, 6.451, 9.079], [9.182, 1.14, 9.079], [9.182, 6.451, 9.079], [3.253, 3.795, 9.079], [3.253, 9.106, 9.079], [8.228, 3.795, 9.079], [8.228, 9.106, 9.079], [0.002, 3.031, 9.455], [0.002, 8.342, 9.455], [4.977, 3.031, 9.455], [4.977, 8.342, 9.455], [2.483, 0.375, 9.455], [2.483, 5.686, 9.455], [7.458, 0.375, 9.455], [7.458, 5.686, 9.455], [1.51, 1.841, 10.206], [1.51, 7.152, 10.206], [6.485, 1.841, 10.206], [6.485, 7.152, 10.206], [0.977, 4.496, 10.206], [0.977, 9.807, 10.206], [5.951, 4.496, 10.206], [5.951, 9.807, 10.206], [-0.0, 0.659, 10.93], [-0.001, 5.966, 10.943], [4.971, 0.658, 10.936], [4.972, 5.963, 10.945], [2.485, 3.313, 10.948], [2.488, 8.622, 10.94], [7.456, 3.312, 10.94], [7.462, 8.618, 10.929], [4.203, 2.541, 11.342], [4.206, 7.848, 11.34], [9.18, 2.545, 11.334], [9.184, 7.85, 11.338], [3.25, 5.196, 11.344], [3.256, 10.504, 11.338], [8.226, 5.197, 11.342], [8.23, 10.505, 11.33], [1.736, 3.446, 12.741], [1.744, 8.765, 12.732], [6.691, 3.437, 12.72], [6.695, 8.757, 12.702], [0.765, 0.798, 12.701], [0.76, 6.111, 12.734], [5.712, 0.782, 12.72], [5.72, 6.094, 12.735], [2.503, 0.054, 13.084], [2.502, 5.347, 13.104], [7.45, 0.047, 13.059], [7.457, 5.342, 13.09], [9.941, 2.718, 13.077], [9.963, 8.005, 13.076], [4.94, 2.701, 13.1], [4.953, 7.99, 13.092], [3.981, 4.16, 13.941], [3.998, 9.462, 13.947], [8.961, 4.154, 13.922], [8.978, 9.451, 13.91], [3.456, 1.5, 13.945], [3.461, 6.813, 13.946], [8.432, 1.484, 13.899], [8.441, 6.804, 13.932], [2.38, 2.998, 14.614], [2.406, 8.336, 14.582], [7.381, 2.988, 14.539], [7.384, 8.319, 14.499], [0.075, 0.349, 14.488], [0.067, 5.676, 14.567], [5.063, 0.338, 14.562], [5.053, 5.653, 14.602], [1.689, 4.795, 14.969], [1.706, 10.13, 14.957], [6.703, 4.783, 14.953], [6.724, 10.099, 14.933], [0.709, 2.128, 14.96], [0.756, 7.477, 14.985], [5.749, 2.122, 14.942], [5.762, 7.458, 14.931], [16.845, 3.906, 17.204], [10.736, 4.728, 17.202], [8.422, 6.312, 17.124], [14.517, 5.5, 17.295], [12.312, 7.175, 17.17], [9.922, 8.746, 17.047], [7.69, 10.471, 17.059], [16.066, 7.958, 17.199], [13.791, 9.613, 17.131], [11.532, 11.269, 17.138], [9.196, 2.308, 17.022], [15.258, 12.069, 17.184], [13.039, 3.096, 17.265], [7.321, 1.859, 19.184], [11.075, 2.625, 19.242], [8.829, 4.301, 19.232], [14.965, 3.477, 19.307], [12.605, 5.122, 19.311], [10.325, 6.772, 19.23], [8.049, 8.413, 19.198], [16.488, 5.962, 19.28], [14.163, 7.607, 19.272], [11.836, 9.211, 19.216], [9.558, 10.82, 19.155], [15.724, 10.049, 19.214], [13.398, 11.635, 19.262], [16.846, 3.9, 21.372], [10.723, 4.718, 21.372], [8.428, 6.352, 21.372], [14.55, 5.535, 21.372], [12.254, 7.169, 21.372], [9.958, 8.803, 21.372], [7.662, 10.437, 21.372], [16.081, 7.986, 21.372], [13.785, 9.62, 21.372], [11.489, 11.254, 21.372], [9.193, 2.266, 21.372], [15.315, 12.071, 21.372], [13.019, 3.083, 21.372], [7.28, 1.858, 23.41], [11.106, 2.675, 23.41], [8.81, 4.309, 23.41], [14.933, 3.492, 23.41], [12.637, 5.126, 23.41], [10.341, 6.76, 23.41], [8.045, 8.394, 23.41], [16.463, 5.943, 23.41], [14.167, 7.577, 23.41], [11.871, 9.211, 23.41], [9.576, 10.846, 23.41], [15.698, 10.028, 23.41], [13.402, 11.663, 23.41]]}, "structure_relaxed_by_DFT": {"cell_angstrom": [[9.949, 0.0, 0.0], [0.0, 10.622, 0.0], [0.0, 0.0, 28.91]], "elements": ["O", "O", "O", "O", "O", "O", "O", "O", "Ga", "Ga", "Ga", "Ga", "Ga", "Ga", "Ga", "Ga", "O", "O", "O", "O", "O", "O", "O", "O", "Ga", "Ga", "Ga", "Ga", "Ga", "Ga", "Ga", "Ga", "O", "O", "O", "O", "O", "O", "O", "O", "O", "O", "O", "O", "O", "O", "O", "O", "Ga", "Ga", "Ga", "Ga", "Ga", "Ga", "Ga", "Ga", "O", "O", "O", "O", "O", "O", "O", "O", "Ga", "Ga", "Ga", "Ga", "Ga", "Ga", "Ga", "Ga", "O", "O", "O", "O", "O", "O", "O", "O", "O", "O", "O", "O", "O", "O", "O", "O", "Ga", "Ga", "Ga", "Ga", "Ga", "Ga", "Ga", "Ga", "O", "O", "O", "O", "O", "O", "O", "O", "Ga", "Ga", "Ga", "Ga", "Ga", "Ga", "Ga", "Ga", "O", "O", "O", "O", "O", "O", "O", "O", "Ag", "Ag", "Ag", "Ag", "Ag", "Ag", "Ag", "Ag", "Ag", "Ag", "Ag", "Ag", "Ag", "Ag", "Ag", "Ag", "Ag", "Ag", "Ag", "Ag", "Ag", "Ag", "Ag", "Ag", "Ag", "Ag", "Ag", "Ag", "Ag", "Ag", "Ag", "Ag", "Ag", "Ag", "Ag", "Ag", "Ag", "Ag", "Ag", "Ag", "Ag", "Ag", "Ag", "Ag", "Ag", "Ag", "Ag", "Ag", "Ag", "Ag", "Ag", "Ag"], "positions_angstrom": [[1.745, 4.218, 5.5], [1.745, 9.529, 5.5], [6.72, 4.218, 5.5], [6.72, 9.529, 5.5], [0.738, 1.563, 5.5], [0.738, 6.874, 5.5], [5.713, 1.563, 5.5], [5.713, 6.874, 5.5], [2.321, 0.678, 5.912], [2.321, 5.989, 5.912], [7.296, 0.678, 5.912], [7.296, 5.989, 5.912], [0.163, 3.334, 5.912], [0.163, 8.645, 5.912], [5.137, 3.334, 5.912], [5.137, 8.645, 5.912], [4.01, 4.802, 6.48], [4.01, 10.113, 6.48], [8.984, 4.802, 6.48], [8.984, 10.113, 6.48], [3.449, 2.147, 6.481], [3.449, 7.458, 6.481], [8.423, 2.147, 6.481], [8.423, 7.458, 6.481], [2.523, 3.638, 7.292], [2.523, 8.949, 7.292], [7.498, 3.638, 7.292], [7.498, 8.949, 7.292], [9.91, 0.983, 7.292], [9.91, 6.294, 7.292], [4.936, 0.983, 7.292], [4.936, 6.294, 7.292], [1.711, 0.244, 7.727], [1.711, 5.555, 7.727], [6.685, 0.244, 7.727], [6.685, 5.555, 7.727], [0.774, 2.899, 7.727], [0.774, 8.21, 7.727], [5.748, 2.899, 7.727], [5.748, 8.21, 7.727], [4.207, 1.14, 9.079], [4.207, 6.451, 9.079], [9.182, 1.14, 9.079], [9.182, 6.451, 9.079], [3.253, 3.795, 9.079], [3.253, 9.106, 9.079], [8.228, 3.795, 9.079], [8.228, 9.106, 9.079], [0.002, 3.031, 9.455], [0.002, 8.342, 9.455], [4.977, 3.031, 9.455], [4.977, 8.342, 9.455], [2.483, 0.375, 9.455], [2.483, 5.686, 9.455], [7.458, 0.375, 9.455], [7.458, 5.686, 9.455], [1.51, 1.841, 10.206], [1.51, 7.152, 10.206], [6.485, 1.841, 10.206], [6.485, 7.152, 10.206], [0.977, 4.496, 10.206], [0.977, 9.807, 10.206], [5.951, 4.496, 10.206], [5.951, 9.807, 10.206], [0.0, 0.654, 10.946], [0.001, 5.962, 10.962], [4.97, 0.652, 10.954], [4.971, 5.958, 10.962], [2.487, 3.309, 10.964], [2.486, 8.619, 10.962], [7.456, 3.308, 10.956], [7.463, 8.615, 10.945], [4.21, 2.543, 11.32], [4.21, 7.853, 11.318], [9.186, 2.547, 11.314], [9.191, 7.856, 11.317], [3.243, 5.2, 11.322], [3.248, 10.508, 11.318], [8.221, 5.2, 11.32], [8.223, 10.511, 11.312], [1.734, 3.444, 12.716], [1.75, 8.762, 12.721], [6.698, 3.435, 12.702], [6.691, 8.757, 12.68], [0.764, 0.794, 12.685], [0.754, 6.112, 12.718], [5.705, 0.78, 12.706], [5.721, 6.095, 12.711], [2.502, 0.047, 13.093], [2.494, 5.353, 13.108], [7.438, 0.056, 13.063], [7.457, 5.346, 13.092], [9.945, 2.725, 13.077], [9.974, 8.006, 13.079], [4.948, 2.697, 13.105], [4.949, 7.999, 13.093], [3.984, 4.167, 13.905], [3.992, 9.477, 13.912], [8.964, 4.166, 13.89], [8.976, 9.46, 13.876], [3.455, 1.509, 13.911], [3.463, 6.826, 13.909], [8.433, 1.495, 13.867], [8.44, 6.819, 13.892], [2.39, 3.005, 14.604], [2.423, 8.339, 14.618], [7.395, 3.002, 14.541], [7.391, 8.324, 14.479], [0.058, 0.358, 14.476], [0.054, 5.685, 14.587], [5.047, 0.343, 14.587], [5.045, 5.661, 14.587], [1.698, 4.811, 14.919], [1.694, 10.148, 14.92], [6.708, 4.812, 14.909], [6.727, 10.117, 14.886], [0.709, 2.149, 14.917], [0.747, 7.494, 14.949], [5.751, 2.148, 14.897], [5.76, 7.476, 14.892], [16.872, 3.901, 17.168], [10.741, 4.737, 17.165], [8.437, 6.318, 17.043], [14.53, 5.489, 17.229], [12.348, 7.179, 17.128], [9.939, 8.754, 16.98], [7.707, 10.473, 17.006], [16.076, 7.945, 17.155], [13.826, 9.608, 17.044], [11.585, 11.273, 17.082], [9.216, 2.298, 16.966], [15.262, 12.069, 17.15], [13.054, 3.106, 17.202], [7.339, 1.851, 19.116], [11.097, 2.624, 19.164], [8.844, 4.302, 19.163], [14.977, 3.485, 19.23], [12.624, 5.116, 19.233], [10.341, 6.772, 19.149], [8.066, 8.411, 19.113], [16.5, 5.962, 19.197], [14.176, 7.601, 19.201], [11.861, 9.202, 19.132], [9.59, 10.818, 19.072], [15.732, 10.042, 19.14], [13.413, 11.632, 19.19], [16.86, 3.897, 21.257], [10.738, 4.714, 21.257], [8.442, 6.348, 21.257], [14.564, 5.531, 21.257], [12.268, 7.165, 21.257], [9.972, 8.8, 21.257], [7.677, 10.434, 21.257], [16.095, 7.982, 21.257], [13.799, 9.617, 21.257], [11.503, 11.251, 21.257], [9.207, 2.263, 21.257], [15.33, 12.068, 21.257], [13.034, 3.08, 21.257], [7.294, 1.854, 23.294], [11.12, 2.672, 23.294], [8.825, 4.306, 23.294], [14.947, 3.489, 23.294], [12.651, 5.123, 23.294], [10.355, 6.757, 23.294], [8.059, 8.391, 23.294], [16.478, 5.94, 23.294], [14.182, 7.574, 23.294], [11.886, 9.208, 23.294], [9.59, 10.842, 23.294], [15.712, 10.025, 23.294], [13.416, 11.659, 23.294]]}, "run_times": ["search of a film's placings with PET-MAD (172 atoms): 101 s on 16 vCPUs (AMD EPYC).", "r²SCAN+rVV10 relaxation of a slab, 5 runs (52 to 172 atoms): 75 to 772 s each on 16 vCPUs (AMD EPYC, Intel Xeon).", "r²SCAN+rVV10 levels of a slab (172 atoms): 196 s on 16 vCPUs (AMD EPYC)."]}